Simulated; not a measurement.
{"formula": "SrCa2PbBr8", "space_group": "P2/m", "property": "band gap", "method": {"name": "HSE06, without phonons or spin–orbit coupling, but for the values that name the coupling", "program": "dft", "known_error": "In our tests on ten halides of Tl or Pb, HSE06 without spin–orbit coupling missed the measured gap by 0.3 eV on average, either way."}, "notes": ["The change that spin–orbit coupling makes to the gap is from HSE06 made self-consistent with it.", "In our tests on five halides of Tl or Pb, HSE06's gap with the coupling was 0.4 to 1.0 eV narrower than the measured one.", "Coordinates of k are in the reciprocal axes of the conventional cell."], "structure": {"cell": {"a": 6.648, "b": 8.827, "c": 7.019, "beta": 89.93}, "sites": [["Sr", "1a", 0, 0, 0], ["Ca", "2l", 0.5, 0.2506, 0.5], ["Pb", "1b", 0, 0.5, 0], ["Br", "2m", 0.2618, 0, 0.3551], ["Br", "2n", 0.2593, 0.5, 0.3555], ["Br", "4o", 0.2587, 0.2507, 0.8418]], "relaxed_in": "r²SCAN+rVV10", "starting_structure": "a calculated one from the Alexandria database"}, "values": {"band_gap_eV": 4.68, "gap_type": "indirect, but nearly direct", "valence_top_at": "zone-boundary point k = (0.5, 0.5, 0)", "conduction_bottom_at": "zone-boundary point k = (0, 0, 0.5)", "least_direct_gap_eV": 4.7, "least_direct_gap_at": "zone-boundary point k = (0.5, 0.5, 0)", "band_gap_with_spin_orbit_eV": 3.84, "gap_type_with_spin_orbit": "indirect", "least_direct_gap_with_spin_orbit_eV": 3.91}, "ground_state": {"method": "r²SCAN+rVV10", "program": "dft", "energy_above_hull_meV_per_atom": 32, "band_gap_eV": 4.18, "band_gap_with_spin_orbit_eV": 3.34, "magnetic_order": "none"}, "run_times": {"this_property": ["HSE06 single point with band energies, 2 runs (12 atoms): 15 s (12 k-points, bands at 2 k-points) and 19 s (16 k-points, bands at 6 k-points) on 16 vCPUs (Intel Xeon).", "HSE06+SOC single point with band energies (12 atoms, 12 k-points, bands at 2 k-points): 92 s on 16 vCPUs (Intel Xeon).", "Together these used 34 vCPU-minutes."]}}